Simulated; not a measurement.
{"property": "capture of carriers at a defect's level", "host": "monoclinic HfO₂", "formula": "HfO2", "space_group": "P2_1/c", "defect": "Sn on a site of Hf next to an interstitial H", "symbol": "Sn_Hf–H_i", "level": "(0/-1)", "method": "Every value is calculated by DFT, and not measured, in our plane-wave PAW DFT code. Each is under its method's name: the screened hybrid HSE06; DD-r²SCAN, which is r²SCAN with a share of 1/ε∞ = 0.22 of unscreened exact exchange; the middle-range hybrid HISS; or plain r²SCAN, whose gap is too narrow. The cell has 144 sites, on r²SCAN's lattice, with one mean-value k-point and smooth cutoffs centred on 510 eV (HSE06 and HISS) and 540 eV (DD-r²SCAN and r²SCAN). Each charge's start came from a search of many sites, shapes and spins in r²SCAN and HSE06, on an earlier build. HSE06 relaxed those starts. To find two states that a downhill path joins, one charge's structure is then given the other charge and relaxed. Each method relaxed both states at those spins, and followed each along the line through the minima, with closed shells kept unpolarised. Lower electronic states were searched for at both minima's structures, and not at the other points. The points take a looser SCF tolerance than the default, which moved a test's energy by under 0.2 meV. Where the carrier leaves its orbital on the defect, the difference of the two curves is extended as a straight line. Levels have Kumagai and Oba's correction (Phys. Rev. B 89, 195205), and count from that method's own band edges. The ions beyond the cell are added, as a second vibration that a point charge displaces, to the relaxation energies, Huang–Rhys factors, light, barriers and cross-sections. Cross-sections follow Alkauskas, Yan and Van de Walle (Phys. Rev. B 90, 075202), on each method's anharmonic curves. All take HSE06's electron–phonon coupling with the bands within 26 meV of the edge, uncorrected for the cell's charge, and a point charge's Sommerfeld factor at HSE06's harmonic mean mass. That analysis is by our own code. There is no spin–orbit coupling, dispersion term, vibrational entropy or narrowing of the gap by vibrations.", "lab_check": {"result": "This kind missed most of the marks that were set before it was compared with measurements. Only its levels passed. The figures are HSE06's, mostly for Si, Ge and GaN, and no gate oxide or silicon nitride was checked.", "levels": "Passed in HSE06 and DD-r²SCAN, and missed in the other two. 55 of 57 were found, and missed by 0.13 eV on average (10% of the gap), and by up to 0.67. DD-r²SCAN's missed by 0.13, HISS's by 0.18 and r²SCAN's by 0.28. Differences within a host missed by 0.14 eV, which is 90% of their mean size, though those over 0.2 eV had the right sign in 93% of pairs. The only three in oxides (Ga₂O₃ and ZnO) were all about 0.4 eV too shallow (34 to 71% of their depth). HSE06's gaps of GaN and AlN are 8% too narrow, and the other hybrids' 5 to 16% too wide. Oxides' gaps may be further off.", "relaxation_energies": "Missed. 20 were too large by 0.17 eV on average (53% of the measured mean), as an offset and not a factor, and the other hybrids' were larger still. In GaN about 0.07 eV of that comes from how the measured ones are defined. Changes within a host were good to 28%, and those over 0.1 eV had the right sign in 96% of pairs. Ten phonon energies were 37% too low, largely as they leave out the ions beyond the cell.", "light": "Missed. All 16 energies were too low, by 0.45 eV on average (17%; DD-r²SCAN's missed by 12% and HISS's by 11%) and by up to 1.3 in ZnO, though changes over 0.2 eV within a host all had the right sign. Ten widths in GaN were within 11% on average, but their order was unreliable.", "cross_sections": "Missed badly. 30 of 44 got a value. The 16 that release under three times their relaxation energy were off by a median factor of 10, and by up to 10⁵. The other 14 were off by a median factor of about 6,000, and by up to 10¹⁰ or more, nearly all too low, as were all 7 at attractive centres.", "barriers": "Missed. The cross-sections' own had a value for only 11, which missed by 0.02 eV on average, or as much as their size. Of the 16 classical barriers on the curves, 8 were under 0.1 eV, and the rest were 0.12 to 2.3 eV. So a high barrier or a small cross-section here doesn't show that the real capture is slow."}, "known_error": "A random sample, of 69 levels of 25 defects, was repeated in HSE06 in a cell about twice as large, at one k-point. In gaps over 2 eV the levels moved by 0.3% of the gap on average, the relaxation energies by 1.5% of their mean and the barriers by 5% of theirs. In narrower gaps those were 1.3%, 7% and 27%, the last mostly in a few cases. Cross-sections typically moved under twofold, but at worst by over 10⁵ (in Ge). By the later, fuller set of those repeats, about one in nine distances between the minima, and one in seven Huang–Rhys factors, moved by 10% or more. Searching 26 crossings in all coordinates changed their barriers by about 20% of their mean, and lowered 5 by over 0.1 eV. In a small cell, VASP's HSE06 repeated 172 sums of the two relaxation energies to 0.3% of their mean in the wider gaps, and to 0.5% in the narrower. In one more it ended in another electronic state, and was 55% higher. A barrier that rests on an extended curve is rough. Searching 61 defects again, with three times the random moves, found a lower state at 7 of their 183 stable charges (4%).", "definitions": "Q is the mass-weighted distance along the straight line from the higher charge's minimum (x = 0) to the lower's (x = 1). A charge's relaxation energy is its energy at the other's structure above its own minimum. Its phonon energy is from the cell's curvature along Q about that minimum, and its Huang–Rhys factor counts the phonons in its relaxation. A barrier on the curves is the least classical energy at which the two states meet, with the carrier at its band's edge. Tunnelling or a crossing off the line can make a real activation energy far lower, and a repulsive centre's field adds to it. Marcus's is (released − λ)²/4λ, for the mean relaxation energy λ, where the two are within twofold. A capture is inverted if it releases more than the final charge's relaxation energy. Light's energies are vertical ones, between the level and that band's edge. They're given where they lie in the gap and both charges keep the carrier on the defect, and don't show that it glows. A width is at half height, for a Gaussian. It takes one vibration along the line for all those in the cell, and so is narrower than they would give wherever soft and stiff ones both take part. A cross-section is for direct capture by many phonons alone, into one final structure, and is the coefficient over √(3kT/m), with the density-of-states mass. It leaves out capture through excited or hydrogen-like states, other vibrations, Auger capture and light, so a real one can be far larger. The carrier is taken to be in its band, though many oxides trap holes by themselves. A host's atom between the sites, with an empty site beside it, has sometimes just swung aside by about 1 Å, with its bonds whole. A small v is a vacancy.", "notes_with_values_in_HSE06_unless_they_name_another_method": ["In this host HSE06 traps a hole with no defect, about 0.11 eV from its band's edge. So a defect binds one only by as much as its level is deeper than that.", "Some of these results are doubtful; see the notes after them."], "band_gap_eV": {"HSE06": 5.72, "DD-r²SCAN": 6.58, "HISS": 6.58, "r²SCAN": 4.59}, "level_above_valence_band_eV": {"HSE06": 2.62, "DD-r²SCAN": 3.15, "HISS": 3.24, "r²SCAN": 1.94}, "distance_between_the_minima_u½Å": {"HSE06": 3.6, "DD-r²SCAN": 3.62, "HISS": 3.68, "r²SCAN": 3.56}, "longest_move_of_an_atom_Å": {"HSE06": 0.62, "DD-r²SCAN": 0.62, "HISS": 0.7, "r²SCAN": 0.57}, "part_of_each_relaxation_energy_from_ions_beyond_the_cell_eV": 0.28, "states": [{"charge": 0, "net_spin_μB": 1, "structure_in_HSE06": "One H lies between the sites, with 1 O at 1.80 Å and 1 Hf at 2.16 Å. One Sn lies on a 7-fold site of Hf, with 7 O at 2.02 to 2.40 Å. Those two atoms are 4.27 Å apart.", "relaxation_energy_eV": {"HSE06": 1.6, "DD-r²SCAN": 1.72, "HISS": 1.82, "r²SCAN": 1.45}, "phonon_energy_meV": {"HSE06": 29, "DD-r²SCAN": 31, "HISS": 31, "r²SCAN": 28}, "Huang_Rhys_factor": {"HSE06": 48.0, "DD-r²SCAN": 50.0, "HISS": 53.0, "r²SCAN": 44.0}}, {"charge": -1, "net_spin_μB": 0, "structure_in_HSE06": "One H lies between the sites, with 3 Hf at 2.02 to 2.30 Å and 4 O at 2.12 to 2.31 Å. One Sn lies on a 7-fold site of Hf, with 7 O at 2.00 to 2.40 Å. Those two atoms are 4.12 Å apart.", "relaxation_energy_eV": {"HSE06": 1.91, "DD-r²SCAN": 1.97, "HISS": 2.03, "r²SCAN": 1.79}, "phonon_energy_meV": {"HSE06": 39, "DD-r²SCAN": 39, "HISS": 41, "r²SCAN": 37}, "Huang_Rhys_factor": {"HSE06": 46.0, "DD-r²SCAN": 47.0, "HISS": 46.0, "r²SCAN": 44.0}}], "electron_capture": {"reaction": "Sn_Hf–H_i(0) + e⁻ → Sn_Hf–H_i(-1)", "centre": "neutral", "energy_released_eV": {"HSE06": 3.1, "DD-r²SCAN": 3.43, "HISS": 3.33, "r²SCAN": 2.65}, "Marcus's_barrier_eV": {"HSE06": 0.26, "DD-r²SCAN": 0.34, "HISS": 0.26, "r²SCAN": 0.16}, "emitted_light_eV": {"HSE06": 1.19, "DD-r²SCAN": 1.46, "HISS": 1.3, "r²SCAN": 0.86}, "its_width_at_0_K_eV": {"HSE06": 0.57, "DD-r²SCAN": 0.58, "HISS": 0.58, "r²SCAN": 0.56}, "absorbed_light_that_frees_the_carrier_eV": {"HSE06": 4.69, "DD-r²SCAN": 5.15, "HISS": 5.16, "r²SCAN": 4.1}, "direct_multiphonon_cross_section_at_300_K_cm²": {"HSE06": 7e-18, "DD-r²SCAN": 2.1e-19, "HISS": 2.1e-18, "r²SCAN": 2e-16}, "its_range_among_the_hybrids_in_decades": 1.5, "in_HSE06": {"coupling_eV_per_u½Å": 0.02, "coupling_taken_at": "Sn_Hf–H_i(-1)", "Sommerfeld_factor_at_300_K": 1.0, "coefficient_at_300_K_cm³_per_s": 6.6e-11, "cross_section_cm²": {"150 K": 2e-18, "450 K": 2.3e-17}, "its_activation_energy_near_300_K_eV": 0.07}}, "hole_capture": {"reaction": "Sn_Hf–H_i(-1) + h⁺ → Sn_Hf–H_i(0)", "centre": "attractive", "energy_released_eV": {"HSE06": 2.62, "DD-r²SCAN": 3.15, "HISS": 3.24, "r²SCAN": 1.94}, "barrier_rests_on_an_extended_curve_in": "r²SCAN", "barrier_on_the_curves_eV": {"r²SCAN": 0.07}, "Marcus's_barrier_eV": {"HSE06": 0.11, "DD-r²SCAN": 0.23, "HISS": 0.22, "r²SCAN": 0.02}, "emitted_light_eV": {"HSE06": 1.03, "DD-r²SCAN": 1.43, "HISS": 1.42, "r²SCAN": 0.49}, "its_width_at_0_K_eV": {"HSE06": 0.55, "DD-r²SCAN": 0.57, "HISS": 0.59}, "absorbed_light_that_frees_the_carrier_eV": {"HSE06": 4.53, "DD-r²SCAN": 5.12, "HISS": 5.28, "r²SCAN": 3.72}, "doubts_on_the_cross_section": "With the coupling at Sn_Hf–H_i(-1) instead, HSE06 gives 1.8e-18 cm². An attractive centre often captures much faster through its hydrogen-like states. A value over 1.4e-14 cm² passes what s-wave scattering allows at 300 K, so it only shows that the capture is very fast.", "direct_multiphonon_cross_section_at_300_K_cm²": {"HSE06": 4.9e-16, "DD-r²SCAN": 3.3e-18, "HISS": 6.9e-18, "r²SCAN": 5.8e-14}, "its_range_among_the_hybrids_in_decades": 2.2, "in_HSE06": {"coupling_eV_per_u½Å": 0.02, "coupling_taken_at": "Sn_Hf–H_i(0)", "Sommerfeld_factor_at_300_K": 15.0, "coefficient_at_300_K_cm³_per_s": 3.2e-09, "cross_section_cm²": {"150 K": 3.7e-16, "450 K": 9e-16}, "its_activation_energy_near_300_K_eV": 0.03}}, "agreement_between_methods": {"the_level_lies": {"in the gap's lower half": "HSE06, DD-r²SCAN, HISS and r²SCAN"}, "the_lower_barrier_on_the_curves_is": {"neither, within 0.05 eV or both too high": "HSE06", "the electron's": "DD-r²SCAN and HISS", "the hole's": "r²SCAN"}, "the_electron's_capture_is": {"inverted": "HSE06, DD-r²SCAN, HISS and r²SCAN"}, "the_hole's_capture_is": {"inverted": "HSE06, DD-r²SCAN, HISS and r²SCAN"}, "range_of_λ_among_the_hybrids_as_percent_of_its_mean": 10}, "atoms_in_HSE06": {"orbital_that_takes_the_carrier": "By Löwdin's projections at x = 0.5 and one k-point, which can make like atoms differ, it has 38% on H1 (mostly s), 12% on O1 (mostly p), 12% on Hf1 (mostly d), 6% on O11 (mostly p) and 5% on O9 (mostly p), and 2% on the half of the atoms that is furthest from the defect.", "bonds_and_near_distances_that_change_most_Å_from_0_to_-1": ["Hf3–H1 2.924 → 2.295", "Hf2–H1 2.500 → 2.024", "Hf4–O11 2.222 → 2.070", "O12–Hf2 2.220 → 2.335", "O13–Hf2 2.138 → 2.250", "Hf1–H1 2.161 → 2.079"], "columns": "atom | place at x = 0, in Å from the defect's middle | move to x = 1, in Å | moments at x = 0 and 1, in μB | Bader charges likewise", "nearest_atoms": ["H1 | 1.59 -1.22 -0.74 | -0.55 -0.24 -0.16 | 0.38 0.00 | -0.03 -0.52", "Sn1 | -1.59 1.22 0.74 | -0.02 0.01 0.01 | 0.01 0.00 | 2.62 2.62", "O1 | 2.33 -2.10 -2.12 | 0.16 -0.15 -0.17 | 0.14 0.00 | -1.32 -1.35", "O2 | -3.29 2.27 0.49 | 0.00 0.01 0.00 | 0.00 0.00 | -1.34 -1.35", "O3 | -2.69 -0.31 1.52 | -0.02 0.00 0.01 | 0.00 0.00 | -1.35 -1.35", "O4 | -0.05 0.12 -0.14 | -0.03 0.05 0.03 | 0.05 0.00 | -1.38 -1.37", "O5 | -0.90 2.59 2.17 | 0.00 0.01 0.00 | 0.00 0.00 | -1.38 -1.38", "O6 | -2.32 0.52 -1.12 | 0.00 -0.02 0.00 | 0.00 0.00 | -1.35 -1.36", "Hf1 | 0.68 -1.40 1.21 | -0.02 -0.01 -0.07 | 0.14 0.00 | 2.73 2.72", "O7 | 2.84 0.53 -1.12 | -0.02 -0.04 0.00 | 0.03 0.00 | -1.36 -1.36", "O8 | -0.47 2.74 -0.41 | 0.01 0.02 0.00 | 0.00 0.00 | -1.39 -1.40", "O9 | 1.81 -3.01 0.56 | -0.01 -0.02 0.04 | 0.06 0.00 | -1.35 -1.35", "O10 | -0.36 0.09 2.47 | -0.01 0.00 -0.01 | 0.00 0.00 | -1.39 -1.39", "O11 | -0.49 -2.46 -0.41 | -0.21 -0.09 0.06 | 0.03 0.00 | -1.41 -1.40", "Hf2 | 1.10 -3.59 -1.37 | 0.02 0.15 0.04 | 0.02 0.00 | 2.77 2.71", "Hf3 | -1.12 -0.99 -1.82 | 0.08 -0.02 0.05 | 0.01 0.00 | 2.77 2.74", "O12 | 0.02 -5.13 -0.19 | -0.01 -0.01 0.01 | 0.00 0.00 | -1.41 -1.41", "Hf4 | -1.54 -4.00 0.79 | -0.02 -0.02 0.03 | 0.00 0.00 | 2.77 2.77", "O13 | 0.45 -5.05 -2.79 | -0.01 0.04 0.01 | 0.00 0.00 | -1.41 -1.41"]}, "curves_in_HSE06": {"columns": "x | Q in u½Å | the cell's energy in eV above its own minimum, of Sn_Hf–H_i(0) | of Sn_Hf–H_i(-1). Brackets mark a point that the curve leaves out, as one charge's electrons are changing their state there or before it, and a dash one that wasn't obtained.", "points": ["-1.34 | -4.83 | 2.571 | (5.896)", "-0.99 | -3.56 | 1.400 | 4.520", "-0.66 | -2.38 | 0.612 | 3.431", "-0.33 | -1.18 | 0.146 | 2.484", "0.00 | 0.00 | 0.000 | 1.622", "0.17 | 0.60 | 0.036 | 1.208", "0.33 | 1.20 | 0.144 | 0.825", "0.50 | 1.80 | 0.323 | 0.493", "0.67 | 2.40 | 0.576 | 0.232", "0.83 | 3.00 | 0.906 | 0.061", "1.00 | 3.60 | 1.315 | 0.000", "1.26 | 4.52 | 2.097 | 0.161", "1.49 | 5.36 | 2.969 | 0.619", "1.72 | 6.20 | (3.865) | 1.415", "1.96 | 7.06 | – | 2.615"]}, "host_crystal": {"primitive_cell_Å": ["5.1136 0.0000 -0.0068", "0.0000 5.1816 0.0000", "-0.8647 0.0000 5.2237"], "supercell_matrix": [[-1, 2, -1], [1, 2, 1], [2, -1, -1]], "nearest_image_Å": 12.4, "means_over_directions_in_r²SCAN": {"optical_permittivity": 4.55, "static_permittivity": 17.6, "mean_longitudinal_optical_phonon_meV": 83}, "masses_of_one_band_and_valley_in_HSE06": {"electron": {"density_of_states": 1.6, "harmonic_mean": 1.3}, "hole": {"density_of_states": 3.1, "harmonic_mean": 2.7}}}, "notes_on_the_results": {"notes_with_values_in_HSE06_unless_they_name_another_method": ["This Sn_Hf–H_i(0) lies 1.01 eV above the lowest that was found at that charge, and so is metastable. The level between the two charges' lowest states is at 3.63 eV from the valence band's edge.", "In Sn_Hf–H_i(0) the parts have moved apart.", "In HSE06, DD-r²SCAN and HISS an atom moves by over 0.6 Å, so one straight vibration describes the change only roughly."]}, "run_times": ["HSE06 relaxation and search for lower electronic states in our DFT code, 4 runs (145 atoms): 29 to 39 s each on one H100.", "HSE06 in our DFT code: both charges' relaxations, the points of both curves, and the searches for lower electronic states (145 atoms): 261 s on one H100.", "HSE06 relaxation of the perfect supercell, and band edges in the primitive cell, in our DFT code (144 atoms): 19 s on one H200.", "HSE06 electron–phonon couplings with the band edges in our DFT code (145 atoms): 188 s on one H100.", "DD-r²SCAN in our DFT code: both charges' relaxations, the points of both curves, and the searches for lower electronic states (145 atoms): 299 s on one H100.", "DD-r²SCAN relaxation of the perfect supercell, and band edges in the primitive cell, in our DFT code (144 atoms): 17 s on one H200.", "HISS in our DFT code: both charges' relaxations, the points of both curves, and the searches for lower electronic states (145 atoms): 310 s on one H100.", "HISS relaxation of the perfect supercell, and band edges in the primitive cell, in our DFT code (144 atoms): 49 s on one H200.", "r²SCAN in our DFT code: both charges' relaxations, the points of both curves, and the searches for lower electronic states (145 atoms): 1,475 s on 32 vCPUs (AMD EPYC 9755).", "r²SCAN relaxation of the perfect supercell, and band edges in the primitive cell, in our DFT code (144 atoms): 20 s on 32 vCPUs (AMD EPYC)."]}